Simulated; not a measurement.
{"formula": "Y2CoNi2", "space_group": "Immm", "property": "orbital make-up of the electronic states", "method": {"name": "r²SCAN, with Löwdin's projections of the states", "program": "our DFT code", "known_error": "In our tests on 61 crystals, our DFT code and VASP agreed within 0.05 eV on a centre and 1 point on a share nine times in ten, but another choice of orbitals often changes a share by 10 to 60% of itself, and typically moves a centre by 0.1 eV, or by 0.3 for an early metal's d and 0.7 for a metal's p."}, "notes": ["Our DFT code projects the states on free atoms' orbitals, made orthogonal by Löwdin's method, and our own script averages over energy, so counts and shares are approximate.", "A shell's centre is the mean energy of the middle 80% of its filled states, over all its element's atoms, and its marks are the means around their 10% and 90% points. Its count includes its share of the bonds, so a formally empty shell has one too.", "Energies are from the Fermi level, and states are counted down to −12 eV, or −17 for Y 4d. A shell may have gaps between its marks, so its centre is a mean and needn't be a level. Weight in a distant band can pull a mark far out, and the centre too.", "Densities of states are of both spins, and are converged to about 5%, except beside narrow peaks and in dips. Those at the Fermi level are averaged over about 0.1 eV, so beside a steep edge they take in its tail.", "The rest of the states lies in shells that aren't named, such as most elements' outer s, or in no orbital, as between the atoms. Most metals' empty p shells aren't projected on, so their neighbours' counts and shares take in part of that weight.", "The d shell of Y is wide enough to take in part of the neighbours' states, so its weight in the filled states and at the Fermi level can be too high.", "The remaining notes are on the crystal's structure and ground state.", "r²SCAN puts the magnetic metals Cr, Fe and Co too low in energy beside many of their compounds, so one that has been made can seem unstable, most of all where that element is among its competing phases.", "r²SCAN can give a metal moments that are too large, or that the real one lacks, and can choose the wrong order."], "structure": {"cell": {"a": 4.103, "b": 5.092, "c": 8.523}, "sites": [["Y", "4i", 0, 0, 0.3072], ["Co", "2b", 0, 0.5, 0.5], ["Ni", "4g", 0, 0.2465, 0]], "relaxed_in": "r²SCAN", "starting_structure": "a calculated one from the Alexandria database"}, "values": {"filled_shells": {"Y 4d": {"electrons_per_atom": 2.2, "centre_eV": -2.26, "lower_mark_eV": -4.3, "upper_mark_eV": -0.4}, "Co 3d": {"electrons_per_atom": 7.7, "centre_eV": -2.7, "lower_mark_eV": -4.1, "upper_mark_eV": -1.0}, "Ni 3d": {"electrons_per_atom": 8.8, "centre_eV": -2.22, "lower_mark_eV": -3.3, "upper_mark_eV": -1.2}}, "states_at_the_fermi_level_per_eV_per_atom": 0.64, "mean_states_per_eV_per_atom_in_ranges_from_the_fermi_level": {"−1.5 to 0 eV": 0.9, "−0.3 to 0 eV": 0.58, "0 to 0.3 eV": 0.95, "0 to 1.5 eV": 0.99}, "shares_at_the_fermi_level_percent": {"Y 4d": 47, "Ni 3d": 20, "Co 3d": 15, "the rest": 18}, "states_at_the_fermi_level_per_eV_per_atom_of_its_element": {"Y 4d": 0.76, "Co 3d": 0.47, "Ni 3d": 0.32}}, "ground_state": {"method": "r²SCAN", "program": "our DFT code", "energy_above_hull_meV_per_atom": 46, "magnetic_order": "antiferromagnetic"}, "notes_on_the_results": {"notes": ["Within 1.5 eV of the Fermi level the density of states, per eV and atom and averaged over about 0.1 eV, is highest (1.59) at the lower end of that range. Within 1.5 eV of the Fermi level it is lowest (0.49) at −0.45 eV."]}, "run_times": {"this_property": ["Our DFT code, r²SCAN single point with density of states (10 atoms, 252 k-points, 1,664-point k-mesh for the density of states, spin-polarised): 37 s on 16 vCPUs (AMD EPYC)."]}}